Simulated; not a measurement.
{"formula": "Y2ScN3", "space_group": "P-3m1", "property": "band gap", "method": {"name": "HSE06, without phonons or spin–orbit coupling, but for the values that name the coupling", "program": "dft"}, "values": {"band_gap_eV": 0.99, "gap_type": "indirect", "valence_top_at": "Γ", "conduction_bottom_at": "M", "least_direct_gap_eV": 1.65, "least_direct_gap_at": "M", "band_gap_with_spin_orbit_eV": 0.98}, "structure": {"cell": {"a": 3.373, "c": 8.256}, "sites": [["Y", "2d", "1/3", "2/3", 0.3266], ["Sc", "1a", 0, 0, 0], ["N", "1b", 0, 0, 0.5], ["N", "2d", "1/3", "2/3", 0.8458]], "relaxed_in": "r²SCAN", "starting_structure": "a calculated one from the Open Quantum Materials Database"}, "ground_state": {"method": "r²SCAN", "program": "dft", "energy_above_hull_meV_per_atom": 51, "band_gap_eV": 0.46, "magnetic_order": "none"}, "notes_on_the_results": {"notes": ["The gap with spin–orbit coupling is HSE06's, less the 0.01 eV that the coupling takes from the gap in r²SCAN on this structure."], "on_the_method": {"known_error": "In our tests on 27 semiconductors to which it gave under 1 eV, HSE06 missed the measured gap by 0.2 eV on average."}}, "run_times": {"this_property": ["HSE06 single point with band energies (6 atoms, 243 k-points, bands at 1 k-point): 21 s on 16 vCPUs (Intel Xeon).", "r²SCAN+SOC single point with band energies (6 atoms, 243 k-points, with a search for the band edges over many further k-points): 5 s on 16 vCPUs (AMD EPYC).", "Together these used 6.9 vCPU-minutes.", "Of these, the runs added for a study of the band edges with spin–orbit coupling (methods run: r²SCAN+SOC) used 80 vCPU-seconds.", "A calculation may also rest on runs that weren't added for it."]}}